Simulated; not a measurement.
{"formula": "C2H12N6O6S2Zn", "space_group": "Fdd2", "property": "surface energy and band edges", "of": {"face": "(0 1 1)", "terminations": ["H, with H2N (out of H4N) at 0.61 Å and CN at 1.31 Å beneath it as cut", "2 H (out of H4N), with 2 N at 1.00 Å beneath it as cut"]}, "method": {"name": "r²SCAN+rVV10 on a slab", "program": "dft"}, "notes": ["The cut isn't flat, but goes round some atoms.", "The cut breaks 1.7 Zn–O (1.95 Å) bonds per nm², besides 6.7 H···O (1.87 to 2.10 Å) hydrogen bonds, for the two new faces together.", "The slab's two sides differ, so its energy and stress are their means, and any pair of numbers is in the order of the terminations.", "The slab is bare and stoichiometric. A learned potential (PET-OMat) chose its cut.", "The remaining notes are on the crystal's structure and ground state.", "The gap in r²SCAN+rVV10 is typically 20 to 30% too narrow, by our tests."], "caution": "Some of these results are doubtful; see the notes after them.", "structure": {"cell": {"a": 11.853, "b": 14.313, "c": 14.194}, "sites": [["Zn", "8a", 0, 0, 0.0019], ["C", "16b", 0.118, 0.1147, 0.5629], ["O", "16b", 0.0379, 0.0932, 0.0964], ["O", "16b", 0.0998, 0.2247, 0.0009], ["O", "16b", 0.1195, 0.2272, 0.1717], ["N", "16b", 0.0405, 0.1144, 0.6307], ["N", "16b", 0.0554, 0.2966, 0.8103], ["N", "16b", 0.1195, 0.1822, 0.4987], ["H", "16b", 0.0156, 0.3325, 0.1366], ["H", "16b", -0.0013, 0.2928, 0.7569], ["H", "16b", 0.0511, 0.0695, 0.6851], ["H", "16b", 0.0608, 0.2444, 0.858], ["H", "16b", 0.0531, 0.227, 0.4962], ["H", "16b", 0.076, 0.4277, 0.6938], ["S", "16b", 0.115, 0.4142, 0.332]], "relaxed_in": "r²SCAN+rVV10", "starting_structure": "a measured one from the Crystallography Open Database", "slab": {"atoms": 232, "thickness_A": 20.2, "surface_cell": {"a": 10.08, "b": 11.85, "gamma": 90.0}}}, "values": {"mean_surface_energy_J_per_m2": null, "ionisation_energy_eV": null, "electron_affinity_eV": null}, "ground_state": {"method": "r²SCAN+rVV10", "program": "dft", "energy_above_hull_meV_per_atom": 83, "magnetic_order": "none"}, "notes_on_the_results": {"notes": ["As cut, the slab has an electric field inside, from a polar cut or from charge that passes between its sides, and it wasn't relaxed. Another termination of this face needn't have one. Such a field tilts a slab's levels, and makes its energy depend on its thickness. So its figures are unreliable, and none is given as a value."], "on_the_method": {"known_error": "None applies, since it gives no value."}}, "run_times": {"this_property": ["The learned potential PET-OMat, first guess at the structure, which DFT may not use (58 atoms): 21 s on 4 vCPUs (AMD EPYC).", "The learned potential PET-OMat, screening and relaxations of candidate slabs, 6 runs: from 6 s (at most 128 atoms) to 17 min (at most 200 atoms, 6 faces) on 16 vCPUs (AMD EPYC), summing to 54 min.", "r²SCAN+rVV10 relaxation in a fixed cell, 5 runs (4 k-points, cell with vacuum): from 76 s (116 atoms, 9 steps) to 7.6 min (116 atoms, 21 steps) on 16 vCPUs, summing to 21 min.", "r²SCAN+rVV10 single point, 18 runs: from 13 s (58 atoms, 20 k-points) to 17 min (174 atoms, 36 k-points, cell with vacuum) on 16 vCPUs, summing to 53 min.", "r²SCAN+rVV10 single point with band energies, 3 runs: from 20 s (58 atoms, 16 k-points, bands at 1 k-point) to 5.2 min (174 atoms, 9 k-points, bands at 14 k-points, cell with vacuum) on 16 vCPUs (Intel Xeon), summing to 7.5 min.", "r²SCAN+rVV10 single point with band energies (58 atoms, 2×2×2 k-mesh, bands at 1 k-point): 22 s on 4 vCPUs (Intel Xeon).", "HSE06 single point with band energies (58 atoms, 2×2×2 k-mesh, bands at 1 k-point): 42 s on 16 vCPUs (AMD EPYC).", "HSE06 single point (116 atoms, 4 k-points, cell with vacuum): 85 s on 16 vCPUs (AMD EPYC).", "Together these used 37 vCPU-hours.", "These runs were for 6 cuts of its faces together."]}}